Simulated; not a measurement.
{"formula": "WTe2", "space_group": "P-6m2", "property": "spin–orbit splittings at the band edges", "method": {"name": "r²SCAN with spin–orbit coupling", "program": "dft", "known_error": "In our tests on 11 semiconductors with no atom heavier than tellurium, r²SCAN's split-off energies were typically 5% under the measured ones (in Carrier and Wei, arXiv:cond-mat/0403409), while its gaps are usually too narrow, and its spin splittings have had only one test against measurement (Sakano et al., arXiv:1205.3005)."}, "notes": ["The bands, and so the gap, were made self-consistent with spin–orbit coupling, with no atom moved.", "Coordinates of k are in the reciprocal axes of the conventional cell.", "The remaining notes are on the crystal's structure and ground state.", "Without spin–orbit coupling, a narrow gap in r²SCAN+rVV10 of a compound of Sb, Te, Hg or Tl can be too wide as well as too narrow.", "With spin–orbit coupling a gap in r²SCAN+rVV10 is usually too narrow, so it needn't be nearer the real one than the gap without."], "caution": "The crystal's structure or ground state is in some doubt; see the notes after the results.", "structure": {"cell": {"a": 3.538, "c": 22.061}, "sites": [["W", "1a", 0, 0, 0], ["W", "2h", "1/3", "2/3", 0.3222], ["Te", "2g", 0, 0, 0.2406], ["Te", "2g", 0, 0, 0.4038], ["Te", "2h", "1/3", "2/3", 0.0816]], "relaxed_in": "r²SCAN+rVV10", "starting_structure": "a calculated one from the Alexandria database"}, "values": {"r²SCAN_gap_without_the_coupling_eV": 1.04, "r²SCAN_gap_with_the_coupling_eV": 0.78, "valence_top_at": "H", "conduction_bottom_at": "near k = (0.2, 0.19, 0)", "valence_spin_splitting_meV": 46, "conduction_spin_splitting_meV": 34}, "measured": ["Measured on WTe2 (1T' monolayer, Pmn21): band gap 0.06 eV (monolayer, film, doped, ARPES).", "Measured on WTe2 (1T', 6-layer polytype): band gap 0.06 eV (quantum spin Hall monolayer on bilayer graphene/6H-SiC, scanning tunneling spectroscopy)."], "ground_state": {"method": "r²SCAN+rVV10", "program": "dft", "energy_above_hull_meV_per_atom": 42, "magnetic_order": "none"}, "notes_on_the_results": {"notes": ["Without the coupling, the valence edge at H has three levels within 180 meV. With it, the second pair of levels there lies 80 meV lower than the first, and the third 562 meV lower. The closest fit to one threefold level has a split-off energy of 398 meV, with the reverse of the coupling's sign in p orbitals. That doesn't count as a value, since the fit misses one of the levels by 80 meV.", "Without the coupling, the conduction edge isn't a threefold level that lies clear of the other bands, so it gets no split-off energy.", "Spins at the valence edge: the band's two branches lie 46 meV apart, with their spins along [0 0 1]. The edge is a valley away from the k-points at which time reversal makes them meet, so it has no linear coefficient.", "Spins at the conduction edge: the band's two branches lie 34 meV apart, with their spins along [0 0 1]. The edge is a valley away from the k-points at which time reversal makes them meet, so it has no linear coefficient.", "The remaining notes are on the crystal's structure and ground state.", "The crystal lies 42 meV per atom above another structure of this formula, one from the Materials Project in space group Pmn2_1."]}, "run_times": {"this_property": ["r²SCAN single point, 2 runs (9 atoms): 8 s (49 k-points) and 22 s (242 k-points) on 4 vCPUs (AMD EPYC).", "r²SCAN single point with band energies, 3 runs (9 atoms, 49 k-points): from 12 s (bands at 14 k-points) to 23 s (bands at 39 k-points) on 4 vCPUs (AMD EPYC), summing to 49 s.", "r²SCAN+SOC single point with band energies (9 atoms, 49 k-points, with a search for the band edges over many further k-points): 32 s on 16 vCPUs (AMD EPYC).", "Together these used 14 vCPU-minutes."]}}